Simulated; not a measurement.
{"film": "amorphous InGaZnO₄ of low density (5.24 g/cm³)", "defect": "one H in an oxygen vacancy", "method": "Plane-wave PAW DFT in VASP 6.6.1, with the potentials In_d, Ga_d_GW, Zn, O and H, at 450 eV, in a periodic amorphous cell of about 72 metal atoms, made self-consistent at the one k-point (¼, ¼, ¼). Each run begins with a rough one in PBEsol, which in a charged cell gives a BRMIX warning, as it starts from neutral atoms. Every run is a single point at a structure that r²SCAN relaxed in our DFT code, in a cell that a learned potential had quenched. A defect's structure is a minimum from a search about one site. It needn't be the lowest there, nor its charge the stable one. The cell has one defect for about 100 O, and a uniform background cancels any charge. Its O are matched to the perfect film's by the least movement, which also names any vacant site, and a distance from the defect is from the nearest of that site and its H. r²SCAN and LAK are meta-GGAs, and HSE06 is a screened hybrid. A quadrupole coupling, as NMR sees it, is C_Q = eQV_zz/h, where V_zz is the largest principal value in size of the electric field gradient at the nucleus, with the atoms at rest and no spin. η is that tensor's asymmetry, from 0 to 1, and near 1 the sign of C_Q means little. Q is 2.85783 for ²H, −25.58 for ¹⁷O, 772 for ¹¹⁵In, 107 for ⁷¹Ga and 122 for ⁶⁷Zn, in mb (Pyykkö, Mol. Phys. 116, 1328, 2018), the last good to 8%. The cores are frozen, so their polarisation is left out. The atoms described are any H, any hydroxyl's O, the nearest metal to any H on metal and, where electrons are trapped, the nearby metal or pair of metals whose spheres gain most s electrons in r²SCAN. Beside an H, those must also match the metals that hold the electrons in our DFT code. If that leaves no O or no metal, the most changed one is added, which is that within 4 Å whose 1s level the defect moves most, up or down. In, Ga and Zn count as bonded to O within 2.65, 2.35 and 2.5 Å, and to H within 2.45, 2.2 and 2.25, and H to O within 1.3.", "film's_making": "The film is modelled by 8 cubic, periodic and stoichiometric cells of 168 atoms, with no surface and no hydrogen of their own. A learned potential cooled each from a melt, at 10 K/ps from 1,900 to 700 K, in a swollen box that it then released, which left it less dense, with wider voids. r²SCAN relaxed the cells to zero pressure, though a cube keeps a shear stress of about 1 GPa, and aged them: it put a vacancy (neutral, and +2) or a proton at each O, or a hydride beside each metal atom, relaxed, undid that and relaxed again, and kept any form that was over 0.04 eV lower with no O–O or metal–metal bond. A wider search can still find lower ones. A sputtered or ALD film isn't made so, and its structure may differ.", "known_errors": "Against PySCF's r²SCAN with all electrons in 11 small molecules, the gradients at In, Ga and Zn were on average 10 to 12% too small with the usual potentials, and 2 to 4% with semicore ones, which free the next s and p shells. With either they were about 4% too small at O, and 3% too large at H. In four cells of amorphous InGaZnO₄, semicore potentials raised In's by 10%, Ga's by 9% and Zn's by 4%. No value here is corrected for that. In five defects' cells with the usual potentials, a cutoff of 600 eV or four k-points moved an element's in r²SCAN by under 1% on average. No larger cell was tried, and no second code has repeated a film.", "lab_check": "Against seven measured couplings of Zn, Ga and O in crystalline oxides and hydroxides, r²SCAN's median miss was 20%, which misses our bar of 15%, LAK's 20% and HSE06's 18%. r²SCAN's were 20 to 26% too small at three Ga, 43% at the one Zn, and up to 17% too large at three O. With semicore potentials, which we tried afterwards, its median miss was 18%. We found none at In or H, or in a film.", "series": "Quadrupole couplings: single H atoms in oxygen vacancies in amorphous InGaZnO₄ of low density (5.24 g/cm³)", "cell": {"name": "cell 7, site 77", "atoms_with_no_defect": "In24 Ga24 Zn24 O96", "side_Å": 13.43, "film's_density_g/cm³": 5.24}, "charge": "+1", "hydrogen_is": "H on metal", "metals_about_the_vacant_site_in_the_perfect_film": "InGaZn", "atoms_within_4_Å_of_the_defect_or_described_below,_by_their_numbers_in_this_cell,_xyz_in_Å": "the vacant site: 0.02 -0.01 0.12; H 167: 0.00 0.00 0.00; Ga 36: 1.17 -1.04 0.15; Zn 57: -1.14 -1.74 -1.07; O 119: 0.59 -2.58 -0.83; O 103: 1.18 -2.11 1.64; O 97: 2.78 -0.30 -0.46; O 83: -1.42 -0.65 -2.55; O 118: -0.74 2.73 1.35; O 146: 0.81 2.29 -1.98; Zn 63: -0.98 1.22 -2.84; In 6: -0.62 3.15 -0.65; Zn 55: 2.66 1.65 -1.18; O 94: -0.68 -0.04 3.54; O 126: -2.18 2.21 -1.62; O 157: -2.57 -2.39 -0.03; O 132: 1.98 0.66 2.96; Zn 60: -0.51 1.83 3.15; Zn 50: 3.26 0.77 1.56; O 72: 2.73 2.42 0.66; In 18: 1.21 -1.17 3.48; O 147: -3.59 0.60 1.18; Zn 71: 0.53 -3.79 0.87", "nuclei": [{"nucleus": "²H of atom 167", "is": "an H on metal", "neighbours_(and_how_many_O_each_metal_has)": "Ga at 1.58 Å (3 O); nearest O at 2.77 and 2.84 Å", "C_Q_MHz": {"r²SCAN": 0.068, "LAK": 0.071, "HSE06": 0.069}, "η": {"r²SCAN": 0.11, "LAK": 0.11, "HSE06": 0.12}}, {"nucleus": "¹⁷O of atom 97", "is": "the most changed O within 4 Å", "neighbours_(and_how_many_O_each_metal_has)": "Ga at 1.88 Å (3 O), Ga at 1.88 Å (4 O), Zn at 2.08 Å (4 O), Zn at 2.34 Å (4 O)", "from_the_defect_Å": 2.84, "in_the_perfect_film": "Ga at 1.84 Å (4 O), Ga at 1.84 Å (4 O), Zn at 2.02 Å (4 O)", "moved_from_there_Å": 0.19, "in_the_perfect_film_in_r²SCAN": {"C_Q_MHz": 5.33, "η": 0.41}, "C_Q_MHz": {"r²SCAN": 3.97, "LAK": 3.72, "HSE06": 4.13}, "η": {"r²SCAN": 0.57, "LAK": 0.59, "HSE06": 0.59}}, {"nucleus": "⁷¹Ga of atom 36", "is": "the nearest metal to an H on metal", "neighbours": "O at 1.83, 1.88 and 1.91 Å; H at 1.58 Å; nearest metal Zn at 2.70 Å", "from_the_defect_Å": 1.55, "in_the_perfect_film": "O at 1.83, 1.83, 1.84 and 1.92 Å; nearest metal Zn at 2.71 Å", "moved_from_there_Å": 0.28, "in_the_perfect_film_in_r²SCAN": {"C_Q_MHz": 20.2, "η": 0.62}, "C_Q_MHz": {"r²SCAN": 21.2, "LAK": 21.0, "HSE06": 21.8}, "η": {"r²SCAN": 0.96, "LAK": 0.94, "HSE06": 0.97}}], "other_atoms_within_4_Å": {"columns": "the atom (and its neighbours), its distance from the defect in Å, C_Q in MHz in the perfect film in r²SCAN, the same here in r²SCAN, LAK and HSE06, and η here in r²SCAN", "rows": ["Zn 57 (3 O, was 4 O) 2.34 21.1 50.7 51.5 51.2 0.20", "O 119 (GaZn3) 2.77 -1.33 -1.47 -1.41 -1.57 0.54", "O 103 (InGaZn) 2.84 5.83 5.56 5.10 5.74 0.09", "O 83 (GaZn2) 2.99 4.37 4.77 4.35 4.98 0.37", "O 118 (In3Zn) 3.10 3.28 5.11 4.65 5.40 0.34", "O 146 (In2Zn2) 3.13 -2.28 2.92 2.76 3.07 0.83", "Zn 63 (4 O) 3.24 29.4 28.1 28.4 28.5 0.40", "In 6 (5 O, was 4 O) 3.27 278 261 257 276 0.53", "Zn 55 (4 O) 3.35 -22.2 -21.0 -21.4 -22.2 0.21", "O 94 (InGaZn) 3.49 5.33 5.06 4.68 5.25 0.23", "O 126 (In2Zn) 3.50 5.17 4.41 4.04 4.65 0.41", "O 157 (In2Zn2, was In2Zn) 3.51 4.43 3.79 3.48 4.01 0.13", "O 132 (In2Zn) 3.51 3.98 3.69 3.37 3.95 0.60", "Zn 60 (4 O) 3.58 -19.1 -18.9 -19.2 -19.8 0.68", "Zn 50 (4 O) 3.63 30.2 39.2 39.8 40.0 0.43", "O 72 (In2Zn2) 3.68 2.12 2.51 2.40 2.59 0.37", "In 18 (5 O) 3.74 -198 216 213 229 0.79", "O 147 (In2Ga) 3.81 5.73 5.57 5.08 5.85 0.68", "Zn 71 (4 O) 3.89 -19.3 -22.2 -22.4 -23.1 0.78"]}, "run_times": ["r²SCAN ground state, with core levels and field gradients, in VASP, 2 runs (168 atoms): 525 to 895 s each on 16 vCPUs (AMD EPYC).", "LAK ground state, with core levels and field gradients, in VASP (168 atoms): 844 s on 16 vCPUs (Intel Xeon).", "HSE06 ground state, with core levels and field gradients, in VASP (168 atoms): 4,449 s on 16 vCPUs (AMD EPYC)."]}